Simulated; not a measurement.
{"material": "amorphous As₂₅Ge₂₄Te₅₁", "family": "infrared chalcogenide glasses", "design": {"base": "Te", "second": "As", "second_percent": 25, "third": "Ge", "third_percent": 24, "fourth": null, "fourth_percent": 0}, "nominal_atomic_percent": {"As": 25.0, "Ge": 24.0, "Te": 51.0}, "method": "One cell of this glass, which learned potentials quenched from the melt and DFT then relaxed. One cell's values scatter about the glass's. The melts were cooled under a load, which was chosen to bring six trial glasses near their measured densities. So fast a quench leaves more disorder than a real glass has, and the composition may really crystallise or unmix. VASP then calculated the cells in r²SCAN+rVV10 at one k-point, without spin. A learned potential proposes how the ions follow a strain or a field, and directions in which it slides are pinned. That can leave one cell's modulus a fifth too high. The moduli are Voigt's averages, an upper bound. Neighbours are counted within 0.4 Å of the sum of their covalent radii but not across four-membered rings, and their means are over the atoms. The mean bond length averages each kind of bond's median. The formation energy is from the elements' crystals and molecules, with no correction. The electrons' responses are plain r²SCAN's. The spectrum is of independent electrons on a finer mesh, with the empty bands raised by HSE06's shift. Tauc's line is fitted where α is 100,000 to 400,000 per cm. The index is at 1550 nm, from that spectrum alone. The index leaves out the defects' absorption, below the Tauc gap or under 0.25 eV in r²SCAN. A nearly gapless cell's index can be a fifth from the others'.", "check_against_measurements": {"summary": "Against measurements on chalcogenide films and glasses, this method's mean error, and its root-mean-square error in a change, were: density 3% low and 4% (32 cases, and 1 with no value); Young's modulus 14% low and 20% (32 cases); index 7% high and 11% (18 cases); dielectric constant κ 4% high and 24% (8 cases, and 2 with no value); Tauc gap 22% low and 29% (27 cases). Over amorphous materials of all sorts, they were 1% high and 2% for 50 bond lengths, and 1% high and 13% for 53 coordination numbers. Between like materials the Tauc gap did no better than predicting no change. There were too few cases to judge dielectric constant κ. No formation energy or thermal conductivity was compared.", "properties": {"density": {"bar": "met", "least_change_taken_as_resolved": "10%"}, "Young's modulus": {"bar": "missed, with an error in a change of 20%, against a bar of 13% and 44% for predicting no change", "least_change_taken_as_resolved": "22%"}, "refractive index": {"bar": "missed, with an error in a change of 11%, against a bar of 3.5% and 22% for predicting no change", "least_change_taken_as_resolved": "13%"}, "mean bond length": {"bar": "missed, with an error in a change of 2.7% among films, against a bar of 2% and 22% for predicting no change", "least_change_taken_as_resolved": "4%"}, "mean coordination number": {"bar": "missed, with an error in a change of 13% (15% among films), against a bar of 10% and 69% for predicting no change", "least_change_taken_as_resolved": "17%"}}, "failed": {"Tauc gap, between like materials": "an error in a change of 29%, against a bar of 9% and 24% for predicting no change"}}, "atoms_in_the_cell": {"As": 26, "Ge": 25, "Te": 53}, "density_g_per_cm3": 5.284, "youngs_modulus_gpa": 22.148, "mean_coordination": 2.769, "mean_bond_length_angstrom": 2.628, "formation_energy_ev_per_atom": 0.079, "static_dielectric_constant": 23.309, "refractive_index": 4.337, "tauc_gap_ev": 0.579, "bulk_modulus_gpa": 17.518, "shear_modulus_gpa": 8.589, "electronic_dielectric_constant": 14.508, "hse06_gap_between_levels_at_gamma_ev": 0.676, "failures": [], "structure_from_the_learned_potential": {"cubic_cell_side_angstrom": 14.792, "positions_angstrom": {"As": [[0.686, 1.608, 5.926], [7.371, 3.658, 8.274], [14.567, 12.732, 13.811], [6.022, 7.133, 2.912], [13.658, 8.614, 3.002], [12.554, 5.469, 10.605], [8.544, 4.32, 10.35], [11.166, 1.661, 14.551], [0.781, 8.071, 10.899], [9.851, 7.771, 3.826], [9.786, 0.63, 12.8], [10.341, 13.155, 13.613], [4.41, 6.597, 1.061], [1.158, 5.955, 9.708], [9.149, 12.35, 9.709], [7.072, 7.137, 5.967], [3.378, 8.569, 5.604], [8.34, 7.724, 1.871], [6.604, 0.195, 8.073], [1.92, 7.27, 12.932], [2.133, 13.94, 10.106], [3.159, 11.186, 13.207], [13.753, 6.312, 8.582], [7.841, 8.304, 9.918], [13.735, 7.048, 14.217], [9.464, 6.484, 9.398]], "Ge": [[9.358, 10.029, 8.879], [1.103, 9.665, 5.808], [9.485, 2.42, 5.314], [4.502, 14.723, 0.74], [11.787, 7.1, 2.462], [12.577, 13.49, 12.544], [6.527, 3.024, 13.937], [4.719, 1.559, 10.876], [6.438, 8.563, 7.875], [8.333, 4.638, 14.353], [4.568, 11.076, 2.159], [8.027, 13.424, 2.38], [5.598, 7.819, 14.095], [3.579, 10.995, 8.148], [0.277, 13.425, 4.339], [5.22, 5.51, 6.222], [8.532, 5.626, 7.287], [6.766, 10.892, 7.105], [6.548, 4.695, 2.873], [13.389, 7.434, 11.825], [6.86, 12.629, 8.809], [1.763, 9.39, 14.177], [7.778, 0.886, 14.182], [11.294, 14.066, 4.151], [12.887, 1.137, 6.817]], "Te": [[8.811, 11.602, 12.16], [3.793, 8.324, 8.258], [14.468, 14.626, 2.046], [9.941, 1.089, 7.726], [10.867, 10.197, 3.27], [7.894, 6.929, 13.196], [0.961, 11.085, 8.014], [0.528, 6.53, 2.527], [4.846, 11.878, 10.297], [10.705, 2.918, 9.682], [14.6, 0.434, 9.46], [8.855, 13.809, 4.946], [13.606, 8.388, 5.634], [12.986, 13.137, 5.995], [2.28, 14.388, 5.736], [13.318, 1.183, 13.039], [11.705, 9.378, 11.736], [2.074, 1.386, 2.027], [13.709, 4.192, 7.032], [4.249, 7.83, 11.858], [5.061, 3.216, 1.277], [11.196, 7.538, 14.738], [12.86, 13.107, 9.958], [0.979, 11.802, 11.647], [8.525, 10.426, 1.566], [4.672, 11.764, 5.854], [2.92, 6.053, 5.09], [6.302, 13.611, 13.865], [1.292, 11.128, 3.664], [13.089, 4.763, 2.438], [5.008, 3.928, 12.006], [6.097, 3.354, 5.055], [14.149, 4.45, 14.277], [14.736, 4.139, 11.314], [5.142, 4.952, 8.773], [11.954, 1.817, 4.245], [6.024, 10.372, 14.641], [14.146, 10.283, 14.73], [1.5, 3.122, 7.897], [2.83, 8.673, 1.724], [2.807, 0.476, 12.259], [5.465, 13.796, 3.105], [7.198, 0.761, 10.554], [11.87, 9.476, 8.959], [10.675, 4.042, 13.41], [3.973, 0.965, 8.368], [10.547, 4.898, 5.843], [11.818, 13.032, 1.887], [8.572, 1.222, 1.828], [2.783, 12.535, 0.662], [9.146, 10.332, 6.303], [1.255, 3.208, 3.894], [9.052, 4.662, 2.099]]}}, "structure_relaxed_by_dft": {"cubic_cell_side_angstrom": 14.9, "positions_angstrom": {"As": [[0.699, 1.549, 5.807], [7.505, 3.725, 8.426], [14.671, 12.781, 13.976], [6.067, 7.266, 2.954], [13.745, 8.68, 3.116], [12.695, 5.427, 10.779], [8.704, 4.453, 10.48], [11.148, 1.591, 14.618], [0.866, 8.023, 11.015], [9.932, 7.826, 3.868], [9.754, 0.662, 12.802], [10.348, 13.299, 13.664], [4.497, 6.667, 1.072], [1.208, 5.871, 9.849], [9.246, 12.485, 9.702], [7.137, 7.223, 6.041], [3.39, 8.614, 5.621], [8.392, 7.746, 1.865], [6.476, 0.271, 8.146], [2.017, 7.265, 13.059], [2.226, 14.009, 10.262], [3.135, 11.181, 13.315], [13.914, 6.186, 8.707], [7.895, 8.401, 9.987], [13.863, 7.072, 14.359], [9.549, 6.647, 9.444]], "Ge": [[9.424, 10.119, 8.934], [1.098, 9.728, 5.825], [9.653, 2.643, 5.345], [4.519, 14.798, 0.519], [11.889, 7.121, 2.517], [12.648, 13.575, 12.657], [6.469, 3.03, 14.216], [4.259, 2.195, 10.621], [6.544, 8.719, 7.904], [8.39, 4.578, 14.631], [4.795, 11.225, 2.046], [8.165, 13.529, 2.514], [5.716, 7.862, 14.182], [3.622, 11.163, 8.127], [0.06, 13.45, 4.146], [5.292, 5.601, 6.425], [8.636, 5.716, 7.355], [6.857, 11.076, 7.152], [6.613, 4.808, 3.059], [13.548, 7.44, 11.942], [6.925, 12.826, 8.898], [1.755, 9.403, 14.361], [7.744, 0.852, 14.243], [11.226, 14.254, 4.189], [12.886, 1.006, 6.916]], "Te": [[9.023, 11.631, 12.136], [3.857, 8.482, 8.251], [14.297, 14.72, 1.886], [9.975, 1.255, 7.779], [10.944, 10.221, 3.229], [8.024, 6.861, 13.386], [1.0, 11.237, 7.969], [0.6, 6.633, 2.517], [4.926, 11.901, 10.319], [10.86, 3.071, 9.735], [14.776, 0.31, 9.501], [8.827, 14.137, 5.113], [13.764, 8.364, 5.752], [12.944, 13.133, 5.898], [2.138, 14.349, 5.446], [13.314, 1.189, 13.075], [11.886, 9.427, 11.866], [1.854, 1.359, 1.846], [14.059, 3.991, 7.267], [4.271, 7.987, 11.974], [5.123, 3.283, 1.545], [11.348, 7.593, 14.88], [13.009, 13.13, 10.083], [0.954, 11.777, 11.837], [8.728, 10.38, 1.317], [4.746, 11.811, 5.809], [2.938, 6.034, 5.32], [6.328, 13.652, 13.793], [1.274, 11.149, 3.622], [13.308, 4.795, 2.437], [4.9, 4.079, 12.474], [6.174, 3.447, 5.247], [14.254, 4.438, 14.465], [14.855, 4.07, 11.455], [5.31, 5.076, 8.983], [12.098, 1.838, 4.323], [6.174, 10.436, 14.559], [14.247, 10.347, 0.061], [1.785, 2.785, 7.866], [2.947, 8.75, 1.777], [2.808, 0.609, 12.295], [5.488, 13.922, 2.956], [6.805, 1.197, 10.538], [11.951, 9.536, 9.085], [10.824, 4.116, 13.772], [3.818, 0.281, 8.116], [10.775, 5.059, 6.008], [11.588, 13.216, 1.875], [8.552, 1.192, 1.763], [2.815, 12.62, 0.627], [9.236, 10.447, 6.322], [1.372, 3.194, 3.807], [9.103, 4.726, 2.283]]}}, "run_times": ["melt and quench on a learned NEP in LAMMPS, and an anneal on PET-MAD-S 1.6, 6 runs (96 to 104 atoms): 927 to 1,363 s each on 4 vCPUs (AMD EPYC, Intel Xeon).", "r²SCAN+rVV10 relaxation in VASP, 6 runs (96 to 104 atoms): 539 to 1,851 s each on 16 vCPUs (AMD EPYC).", "r²SCAN response to a field in VASP, 4 runs (96 to 104 atoms): 1,573 to 3,068 s each on 16 vCPUs (AMD EPYC, Intel Xeon).", "r²SCAN+rVV10 force constants in VASP, 4 runs (96 to 104 atoms): 568 to 845 s each on 16 vCPUs (AMD EPYC, Intel Xeon).", "r²SCAN+rVV10 elastic constants in VASP, 6 runs (96 to 104 atoms): 710 to 1,545 s each on 16 vCPUs (AMD EPYC, Intel Xeon).", "HSE06 levels in VASP, 4 runs (96 to 104 atoms): 160 to 294 s each on 16 vCPUs (AMD EPYC).", "r²SCAN optical spectrum in VASP, 4 runs (96 to 104 atoms): 364 to 485 s each on 16 vCPUs (AMD EPYC, Intel Xeon)."]}